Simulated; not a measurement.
{"formula": "Nb2NiS6", "space_group": "C2/m", "property": "electric field gradients and quadrupole couplings", "method": {"name": "r²SCAN+rVV10", "program": "our DFT code", "known_error": "In our tests on 74 crystals, 83 quadrupole couplings of various elements lay typically 10% from the measured ones, and within 25% four times in five, though small ones can be far off."}, "notes": ["The gradients are for atoms at rest. Vzz is the tensor's principal value of largest size. A coupling is the size of eQVzz/h, for the isotope's tabulated quadrupole moment Q (Stone, IAEA, INDC(NDS)-0833, 2021). A site's number counts its element's sites in the structure's order.", "The gradient at Ni is less sure than the known error says. In our repeats of gradients over 0.3 × 10²¹ V/m² that passed our other checks, our DFT code's and VASP's sizes differed by over a quarter at 17 of 48 sites of Ni and 12 of 44 of Ir, against 4% of all others."], "caution": "Some of these results are doubtful; see the notes after them.", "structure": {"cell": {"a": 11.901, "b": 3.283, "c": 9.881, "beta": 117.76}, "sites": [["Ni", "2a", 0, 0, 0], ["Nb", "4i", 0.3178, 0, 0.7115], ["S", "4i", 0.0065, 0, 0.2256], ["S", "4i", 0.2071, 0, 0.1171], ["S", "4i", 0.3418, 0, 0.4619]], "relaxed_in": "r²SCAN+rVV10", "starting_structure": "a calculated one from the Open Quantum Materials Database"}, "values": {"sites": {"Ni": {"Vzz_1e21_V_per_m2": -8.07, "asymmetry": 0.2, "isotope": "61Ni", "quadrupole_coupling_size_MHz": 31.6, "highest_NQR_line_MHz": 15.9}, "Nb": {"Vzz_1e21_V_per_m2": -4.85, "asymmetry": 0.82, "Vzz_axis": "along b", "isotope": "93Nb", "quadrupole_coupling_size_MHz": 37.5, "highest_NQR_line_MHz": 5.91}, "S1": {"Vzz_1e21_V_per_m2": -6.32, "asymmetry": 0.99, "isotope": "33S", "quadrupole_coupling_size_MHz": 10.6, "highest_NQR_line_MHz": 6.11}, "S2": {"Vzz_1e21_V_per_m2": 4.74, "asymmetry": 0.2, "isotope": "33S", "quadrupole_coupling_size_MHz": 7.96, "highest_NQR_line_MHz": 4.01}, "S3": {"Vzz_1e21_V_per_m2": 0.71, "asymmetry": 0.85, "isotope": "33S", "quadrupole_coupling_size_MHz": 1.18, "highest_NQR_line_MHz": 0.659}}}, "ground_state": {"method": "r²SCAN+rVV10", "program": "our DFT code", "energy_above_hull_meV_per_atom": 14, "magnetic_order": "none"}, "notes_on_the_results": {"notes": ["By Löwdin's projections, Nb's d orbitals hold 3.88 electrons, and dxy + dx²−y² − (dxz + dyz)/2 − dz² is −0.09, with z along the axis of Vzz. These counts move charge from anions to cations, so they compare only between sites with like neighbours, and to about 0.03 electron. A positive imbalance makes Vzz more positive, but uneven p orbitals, which aren't counted, often outweigh it.", "At Ni, S1, S2 and S3, a coarser mesh of k-points may change the gradient by up to a quarter, or by 0.04 × 10²¹ V/m² where it is small.", "Where the asymmetry is near 1, Vzz's sign and axis say little."]}, "run_times": {"this_property": ["Our DFT code, r²SCAN+rVV10 single point with electric field gradients, 2 runs (9 atoms): 16 s (1,200 k-points) and 38 s (2,673 k-points) on 16 vCPUs (AMD EPYC).", "Our DFT code, r²SCAN+rVV10 single point (9 atoms, 525 k-points): 15 s on 16 vCPUs (AMD EPYC).", "Together these used 18 vCPU-minutes."]}}